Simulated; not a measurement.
{"formula": "Cs2PdClF3", "space_group": "Amm2", "property": "relaxed structure and formation energy", "method": {"name": "r²SCAN", "program": "dft", "known_error": "On oxides and halides in our tests, it missed measured formation enthalpies by 0.07 eV per atom and volumes by 1% on average. Its competing phases and elements may have used any of our builds. Put on one zero, their energies agreed within 0.13 meV per atom in nine of ten, but about one magnetic run in fifty ended in another state."}, "notes": ["The hull is built from a list of measured and predicted phases of these elements, in the same method. Most of those were relaxed by a learned potential and then loosely by DFT, which in a few left the potential's cell as it was.", "In our tests the cohesive energies of 22 transition metals missed by 0.4 eV per atom on average, and a compound carries its elements' errors in proportion.", "A label such as F1 counts that element's sites, in the structure's order.", "The formation energy is relative to bcc Cs, fcc Pd (ferromagnetic in r²SCAN, unlike the real metal; the moments lower that metal by about 10 meV per Pd atom), Cl₂ molecules and F₂ molecules.", "Our list of phases has no other structure of this formula, so none was compared.", "In our tests on compounds of Rh, Ir, Pd, Pt or Au with oxygen or a halogen, the gap in r²SCAN was typically 30 to 50% narrower than HSE06's, which may itself be too wide."], "values": {"formation_energy_eV_per_atom": -2.203, "energy_above_hull_meV_per_atom": 0, "cohesive_energy_eV_per_atom": 3.55, "band_gap_eV": 2.22, "gap_is_direct": true, "least_direct_gap_eV": 2.22, "density_g_per_cm3": 4.21, "volume_Å3_per_atom": 26.15, "magnetic_order": "none", "dimensions_of_bonding": 3, "is_polar": true, "nearest_neighbours_Å": {"Pd–F": 1.97, "Pd–Cl": 2.28, "Cs–F": 3.03}, "neighbours": {"Cs": "6 F (2 at 3.03, 2 at 3.07 and 2 at 3.10 Å) and 2 Cl at 3.58 Å [distorted CsF₆Cl₂ cube]", "Pd": "3 F (2 at 1.97 and 1 at 2.00 Å) and 1 Cl at 2.28 Å [PdF₃Cl square]", "Cl": "1 Pd at 2.28 Å and 4 Cs at 3.58 Å", "F1": "1 Pd at 2.00 Å and 4 Cs at 3.07 Å", "F2": "1 Pd at 1.97 Å and 4 Cs (2 at 3.03 and 2 at 3.10 Å)"}, "shortest_distances_of_other_pairs_Å": {"Cs–Pd": 3.85}, "lowest_mixture_of_other_formulas": [{"formula": "Cs2PdF4", "space_group": "P4/mmm", "share_of_atoms": 0.75, "formation_energy_eV_per_atom": -2.384, "structure_is_from": "OQMD"}, {"formula": "Cs2PdCl4", "space_group": "P4/mmm", "share_of_atoms": 0.25, "formation_energy_eV_per_atom": -1.653, "structure_is_from": "the Materials Project"}], "energy_above_that_mixture_meV_per_atom": -2}, "structure": {"cell": {"a": 4.106, "b": 10.323, "c": 8.639}, "sites": [["Cs", "4d", 0, 0.2178, 0], ["Pd", "2b", 0.5, 0, 0.2733], ["Cl", "2b", 0.5, 0, 0.5377], ["F", "2b", 0.5, 0, 0.0415], ["F", "4e", 0.5, 0.1912, 0.2667]], "relaxed_in": "r²SCAN", "before_relaxation": {"source": "a calculated one from the Open Quantum Materials Database", "space_group": "Amm2", "cell": {"a": 3.918, "b": 9.548, "c": 8.714}, "sites": [["Cs", "4d", 0, 0.2184, 0], ["Pd", "2b", 0.5, 0, 0.2773], ["Cl", "2b", 0.5, 0, 0.5407], ["F", "2b", 0.5, 0, 0.0443], ["F", "4e", 0.5, 0.2086, 0.2672]]}}, "notes_on_the_results": {"notes": ["DFT reaches this structure both by itself and after a learned potential has taken the relaxation's first steps. No distortion of lower symmetry was looked for, except any that an order of spins or orbitals brings, so the crystal may be unstable against one.", "The relaxed crystal is itself among the listed phases, one from our own calculations.", "No moments survive from a start with parallel spins.", "The band gap is direct, at the zone-boundary point k = (0.5, 1, 0). The valence bands are as high at the zone-boundary point k = (0.5, 0.5, 0.5), to within 0.01 eV. Here k is in the reciprocal axes of the conventional cell."]}, "run_times": {"relaxation_and_ground_state": ["The learned potential PET-MAD, first guess at the structure, which DFT may not use (7 atoms): 13 s on 4 vCPUs (Intel Xeon).", "r²SCAN single point, 3 runs (7 atoms): from 12 s (54 k-points, spin-polarised) to 14 s (240 k-points) on 4 vCPUs, summing to 39 s.", "r²SCAN relaxation, 3 runs (7 atoms): from 11 s (32 k-points, 2 steps) to 18 s (54 k-points, 5 steps) on 4 vCPUs (Intel Xeon), summing to 44 s.", "r²SCAN single point with band energies, 2 runs (7 atoms, 54 k-points): 11 s (bands at 23 k-points) and 17 s (bands at 74 k-points) on 4 vCPUs (Intel Xeon).", "Together these used 8.3 vCPU-minutes."]}}